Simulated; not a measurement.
{"formula": "Zr3CoRh2", "space_group": "Cmmm", "property": "Bader charges", "method": {"name": "r²SCAN, with Bader's analysis of the density", "program": "our DFT code", "known_error": "In our tests on over 100 crystals, our DFT code's and VASP's mean charges of an element differed by 0.01 e in the median, and by about 0.3 e at most, in perchlorates, where our DFT code's match a calculation with all the electrons."}, "notes": ["Sites are numbered by element in the order of the structure's list, and are given only where an element's atoms differ by 0.05 e or more.", "A Bader charge is not an oxidation state: in a salt it's usually smaller, and in an alloy it also counts how the atoms share the space.", "Our own script averages the atoms' charges, and gives any maximum of the density on a bond between two like atoms of a non-metal or metalloid to those atoms.", "Electrons between the atoms, as in an electride, count as an atom's unless the density has a maximum there.", "The remaining notes are on the crystal's structure and ground state.", "r²SCAN puts the magnetic metals Cr, Fe and Co too low in energy beside many of their compounds, so one that has been made can seem unstable, most of all where that element is among its competing phases.", "r²SCAN can give a metal moments that are too large, or that the real one lacks, and can choose the wrong order."], "structure": {"cell": {"a": 4.585, "b": 13.793, "c": 6.576}, "sites": [["Zr", "4k", 0, 0, 0.2478], ["Zr", "8n", 0, 0.3315, 0.2451], ["Co", "4i", 0, 0.1678, 0], ["Rh", "2b", 0.5, 0, 0], ["Rh", "2c", 0.5, 0, 0.5], ["Rh", "4j", 0, 0.1652, 0.5]], "relaxed_in": "r²SCAN", "starting_structure": "a calculated one from the Alexandria database"}, "values": {"mean_charges_e": {"Zr": 1.49, "Co": -1.12, "Rh": -1.68}, "charges_of_unlike_sites_e": {"Zr1": 1.53, "Zr2": 1.47, "Rh1": -1.9, "Rh2": -1.49, "Rh3": -1.67}, "mean_basin_volumes_Å3": {"Zr": 13.9, "Co": 17.9, "Rh": 22.2}}, "ground_state": {"method": "r²SCAN", "program": "our DFT code", "energy_above_hull_meV_per_atom": 42, "magnetic_order": "antiferromagnetic"}, "run_times": {"this_property": ["Our DFT code, r²SCAN single point with Bader charges (24 atoms, 216 k-points, spin-polarised): 48 s on 16 vCPUs (AMD EPYC)."]}}